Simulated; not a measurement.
{"formula": "La3Ni3Zn", "space_group": "Cmcm", "property": "dilute substitutional solute", "of": {"solute": "Mn"}, "method": {"name": "r²SCAN supercell, relaxed in a fixed cell and corrected for its strain", "program": "dft", "known_error": "In pure non-magnetic metals, plain r²SCAN missed 22 measured heats of solution by 0.13 eV on average and up to 0.5, 32 changes of volume by 0.6 Å³ and up to 3.8, with transition metals' the worst, and 18 bindings with a vacancy by 0.07 eV and up to 0.2, and all three heats at saturation were 0.3 to 0.7 eV too high; no compound was checked."}, "notes": ["One atom of Mn took the place of one of Zn or Ni or La in a supercell of 70 atoms that repeats every 10.1 Å, and the atoms were relaxed in the fixed cell. Each of five unlike sites was calculated.", "An element's sites are numbered in the order in which the structure lists them."], "structure": {"cell": {"a": 4.284, "b": 10.061, "c": 13.655}, "sites": [["La", "4c", 0, 0.0067, 0.25], ["La", "8f", 0, 0.2877, 0.1043], ["Ni", "4c", 0, 0.7034, 0.25], ["Ni", "8f", 0, 0.4286, 0.5829], ["Zn", "4a", 0, 0, 0]], "relaxed_in": "r²SCAN", "starting_structure": "a calculated one from the Materials Project"}, "values": {"replaces": "Zn", "heat_of_solution_from_its_element_eV": 0.14, "chemical_potential_of_the_replaced_atom_for_that_heat_from_its_element_eV": -0.55, "heat_of_solution_at_saturation_eV": 0.32, "change_of_volume_Å3_per_solute_atom": 2.4, "solute_moment_μB": 3.8}, "ground_state": {"method": "r²SCAN", "program": "dft", "energy_above_hull_meV_per_atom": 0, "magnetic_order": "none"}, "notes_on_the_results": {"notes": ["Its heat of solution on Zn is 0.14 eV, counted from antiferromagnetic δ-Mn (space group Im-3m, lower in r²SCAN than its usual form). That is for the growth of the host that favours the solute most, with a chemical potential, counted from the element at 0 K, of −0.55 eV for Zn, in equilibrium with solid LaNi from the Materials Project, solid La₁₁Ni₄Zn₉ from Alexandria and solid La₃Ni₄Zn₂ from OQMD. The heat would be 0.37 eV on Ni2, 0.37 eV on Ni1, 0.68 eV on La2 and 0.74 eV on La1, in the growth that favours each. At saturation the heat on Zn is 0.32 eV, with chemical potentials, counted from the elements at 0 K, of −0.18 eV for Mn and −0.55 eV for Zn, in equilibrium with solid LaNi from the Materials Project, solid La₁₁Ni₄Zn₉ from Alexandria, solid La₃Ni₄Zn₂ from OQMD and solid MnNi from the Materials Project. That heat depends on how stable solid La₁₁Ni₄Zn₉ and solid La₃Ni₄Zn₂ really are, for which only a predicted structure was used. The higher the heat at saturation, the less dissolves.", "With the Mn on Zn, relaxing moves the nearest atoms: 4 Ni by 0.01 Å inwards. The Mn stays on the site, and as nearest neighbours has 4 Ni at 2.52 Å. By the cell's stress and the host's bulk modulus, each atom of Mn would swell the crystal by 2.4 Å³, or 11% of a mean atom's volume. The Mn has a moment of 3.79 μB. A real solute's may fluctuate or be screened, which this calculation can't show, and its size and heat depend on it. The cell has a net moment of 4.07 μB, along the solute's. The host's largest moments, up to 0.18 μB, are on 4 Ni at 2.5 Å from the solute's site.", "On Ni2 the Mn would change the volume by +8.1 Å³, has a moment of 3.63 μB, and has 2 Ni at 2.59 to 2.71 Å, 2 Zn at 2.59 Å and 2 La at 3.03 to 3.06 Å. On Ni1 it would change the volume by +9.2 Å³, has a moment of 3.62 μB, and has 2 Ni at 2.54 Å and 7 La at 3.01 to 3.36 Å. On La2 it would change the volume by −15.1 Å³, has a moment of 4.32 μB, and has 6 Ni at 2.82 to 2.90 Å, 3 Zn at 3.07 to 3.48 Å and 3 La at 3.23 to 3.47 Å. On La1 it would change the volume by −12.7 Å³, has a moment of 4.26 μB, and has 7 Ni at 2.71 to 3.17 Å, 6 La at 3.31 to 3.45 Å and 2 Zn at 3.46 Å.", "No site between the atoms was calculated. Each cell was relaxed again after the Mn had been pushed 0.3 Å off its place, so that no symmetry could hold it. That gained no more than 0.02 eV. A lower form may still have been missed. Zero-point motion and the entropy of vibrations are left out."]}, "run_times": {"this_property": ["Choice of a supercell: 4 s on 16 vCPUs (AMD EPYC).", "r²SCAN single point, 12 runs: from 95 s (14 atoms, 600 k-points) to 11 min (70 atoms, 120 k-points, spin-polarised) on 16 vCPUs, summing to 53 min.", "r²SCAN single point, 2 runs (70 atoms, 120 k-points, spin-polarised): 9.8 to 13 min each on 32 vCPUs.", "r²SCAN relaxation in a fixed cell, 20 runs (70 atoms, 18 k-points): from 56 s (3 steps) to 9.7 min (spin-polarised, 9 steps) on 16 vCPUs, summing to 94 min.", "Together these used 51 vCPU-hours.", "Its runs, timed or not, include those on the perfect crystal, but not any shared ones behind its elements' energies and its competing phases."]}}